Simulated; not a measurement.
{"formula": "C38H20N4O2", "space_group": "P-1", "property": "orbital make-up of the electronic states", "method": {"name": "r²SCAN+rVV10, with Löwdin's projections of the states", "program": "our DFT code", "known_error": "In our tests on 61 crystals, our DFT code and VASP agreed within 0.05 eV on a centre and 1 point on a share nine times in ten, but another choice of orbitals often changes a share by 10 to 60% of itself, and typically moves a centre by 0.1 eV, or by 0.3 for an early metal's d and 0.7 for a metal's p."}, "notes": ["Our DFT code projects the states on free atoms' orbitals, made orthogonal by Löwdin's method, and our own script averages over energy, so counts and shares are approximate.", "A shell's centre is the mean energy of the middle 80% of its filled states, over all its element's atoms, and its marks are the means around their 10% and 90% points. Its count includes its share of the bonds, so a formally empty shell has one too.", "What a shell has below the lowest energy that is counted, as in the 2s bands of N, O and F, is left out, so its count can be short.", "Energies are from the valence-band top, and states are counted down to −12 eV. A shell may have gaps between its marks, so its centre is a mean and needn't be a level. Weight in a distant band can pull a mark far out, and the centre too.", "The shares of the highest filled and the lowest empty state are means over any states that are degenerate with them. Those within 0.3 eV can differ, since a flatter band nearby can outweigh that state.", "The rest of the states lies in shells that aren't named, such as most elements' outer s, or in no orbital, as between the atoms."], "caution": "The crystal's structure or ground state is in some doubt; see the notes after the results.", "structure": {"cell": {"a": 7.051, "b": 9.464, "c": 10.428, "alpha": 111.11, "beta": 104.93, "gamma": 91.24}, "sites": [["C", "2i", 0.0165, 0.0859, 0.3029], ["C", "2i", 0.0425, 0.3476, 0.4726], ["C", "2i", 0.0648, 0.6116, 0.6415], ["C", "2i", 0.0843, 0.195, 0.445], ["C", "2i", 0.0864, 0.8742, 0.8071], ["C", "2i", 0.1077, 0.4594, 0.6141], ["C", "2i", 0.1298, 0.723, 0.7827], ["C", "2i", 0.1926, 0.1582, 0.5615], ["C", "2i", 0.2136, 0.4187, 0.7284], ["C", "2i", 0.234, 0.6792, 0.8953], ["C", "2i", 0.2378, 0.7016, 0.2757], ["C", "2i", 0.2544, 0.2657, 0.6982], ["C", "2i", 0.2632, 0.2694, 0.0985], ["C", "2i", 0.2724, 0.5316, 0.8691], ["C", "2i", 0.3796, 0.2618, 0.2277], ["C", "2i", 0.3927, 0.5348, 0.3831], ["C", "2i", 0.4305, 0.1143, 0.2143], ["C", "2i", 0.4394, 0.3806, 0.3621], ["C", "2i", 0.452, 0.6477, 0.5165], ["H", "2i", 0.046, 0.9688, 0.2809], ["H", "2i", 0.137, 0.9595, 0.9152], ["H", "2i", 0.1406, 0.686, 0.1708], ["H", "2i", 0.1577, 0.7436, 0.356], ["H", "2i", 0.2249, 0.0417, 0.5409], ["H", "2i", 0.282, 0.7651, 1.0033], ["H", "2i", 0.3333, 0.2339, 0.7855], ["H", "2i", 0.3463, 0.4982, 0.9566], ["H", "2i", 0.3704, 0.7804, 0.3027], ["H", "2i", 0.4185, 0.7625, 0.5316], ["O", "2i", 0.2907, 0.5531, 0.265], ["N", "2i", 0.1646, 0.2601, 0.9873], ["N", "2i", 0.4735, 0.9943, 0.2056]], "relaxed_in": "r²SCAN+rVV10", "starting_structure": "a measured one from the Crystallography Open Database"}, "values": {"filled_shells": {"C 2p": {"electrons_per_atom": 2.7, "centre_eV": -5.23, "lower_mark_eV": -9.9, "upper_mark_eV": -1.5}, "H 1s": {"electrons_per_atom": 0.7, "centre_eV": -5.89, "lower_mark_eV": -9.7, "upper_mark_eV": -3.2}, "O 2p": {"electrons_per_atom": 4.1, "centre_eV": -5.27, "lower_mark_eV": -8.7, "upper_mark_eV": -1.9}, "N 2p": {"electrons_per_atom": 3.5, "centre_eV": -3.79, "lower_mark_eV": -4.9, "upper_mark_eV": -2.2}}, "shares_within_0.3_eV_of_the_valence_band_top_percent": {"C 2p": 97, "N 2p": 1, "O 2p": 1, "the rest": 1}, "shares_within_0.3_eV_of_the_conduction_band_bottom_percent": {"C 2p": 69, "N 2p": 23, "O 2p": 6, "H 1s": 1, "the rest": 1}, "shares_of_the_highest_filled_state_percent": {"C 2p": 98, "N 2p": 1, "O 2p": 1, "the rest": 1}, "shares_of_the_lowest_empty_state_percent": {"C 2p": 67, "N 2p": 24, "O 2p": 6, "H 1s": 1, "the rest": 2}}, "ground_state": {"method": "r²SCAN+rVV10", "program": "our DFT code", "energy_above_hull_meV_per_atom": 250, "magnetic_order": "none"}, "notes_on_the_results": {"notes": ["The remaining notes are on the crystal's structure and ground state.", "In our tests on crystals of molecules, so narrow a gap in r²SCAN+rVV10 was typically 25 to 40% narrower than HSE06's, which may itself be too narrow."]}, "run_times": {"this_property": ["Our DFT code, r²SCAN+rVV10 single point with density of states (64 atoms, 80 k-points, 336-point k-mesh for the density of states): 1.9 min on 16 vCPUs (AMD EPYC)."]}}